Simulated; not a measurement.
{"film": "amorphous SiOₓ with x = 1.75", "guest": "Mo", "method": "Plane-wave PAW DFT in our DFT code, at Γ, in fixed periodic cells with one added atom of the guest. Many starts were proposed by a learned potential, and r²SCAN found every structure here, with a cutoff of 330 eV, coarse grids and a held total spin. Energies are single points at those structures, with a free spin and the program's search for lower electronic states, in r²SCAN, r²SCAN+rVV10 and PBEsol at 570 eV, and in HSE06 and DD-PBE0 at 510 eV. (The cutoffs are smooth, and the program's warnings quote their upper ends, 10% higher.) Another method may prefer another site, spin or path than r²SCAN's. DD-PBE0 is PBE0 with 1/ε∞ of exact exchange, here 0.43. A full shell with a wide gap was tested for a magnetic state only in r²SCAN. There is no spin–orbit coupling, and no thermal or zero-point term. A cell's highest filled and lowest empty Kohn–Sham levels are given where they lie at the guest, shifted for its images, which can put them outside the gap.", "cells": "The film is modelled by 5 periodic cells, with no surface, which were chosen from 12 for a low energy and a wide gap. Each was built from chosen groups, with no dangling bond, by Wooten, Winer and Weaire's bond switching on our own rough springs, at a chosen 2.2 g/cm³, so its chemistry is assumed, and a deposited film has more defects. The learned potential PET-MAD-S 1.6 then relaxed each, with or without a brief anneal, and kept whichever of 30 or more local disturbances lowered it, and r²SCAN+rVV10 relaxed it to zero stress. This record uses 2 of them.", "check_against_measurements": "We found no measured energy of solution or charge level to check these against. Ten ions' bonds in silica, two silicate glasses and As₂Se₃ were a mean of 3.7% from those in X-ray absorption, and mostly too long, which missed our mark of 3%. The measured ions have compensating charges nearby, which these lack, and six are in a glass of another composition.", "known_errors": "Cells scatter by a median 0.14 eV, and in 10 trials another seed's first search moved the stablest energy by a mean of 0.15 eV (each about 6% of a typical one), and at worst by 0.65 eV. In cells four times as large, 9 energies at charge +1 moved by a mean of 0.02 eV (about 1%), 16 at +2 by 0.10 eV (2%), and 10 at higher charges by 0.25 eV (5%), and at worst by 0.53 eV. About a tenth of charged sites have a potential that is centred away from the guest, and can be further off. VASP's r²SCAN, at the same structures, differed from 21 energies of solution by a mean of 0.04 eV (1.5%). A search twice as hard found a site over 0.1 eV lower for 16 of 81 charges, and ended that much higher for 3. Real films have rarer and deeper sites, and other defects, than a few small cells do, and their density may differ.", "film_alone": {"atoms_in_a_cell": {"Si": 40, "O": 70}, "density_g_per_cm3": 2.28, "r²SCAN_permittivity_at_Γ_as_a_median_of_three_cells": {"static": 4.16, "optical": 2.35}, "gap_at_Γ_eV": {"r²SCAN": 4.88, "r²SCAN+rVV10": 4.83, "PBEsol": 4.38, "HSE06": 5.78, "DD-PBE0": 8.06}}, "definitions": "An energy of solution is that of moving one atom from its own crystal (bcc Mo, relaxed in each semilocal method on a dense mesh), or from the vacuum, to the lowest site found in a cell. Any electrons go to or from the middle of that method's gap. A real contact sets another Fermi level, and each eV higher adds the charge × 1 eV, so a negative energy needn't mean that the metal dissolves. A charge is the whole cell's, and needn't be the guest's oxidation state. Its images are corrected by Kumagai and Oba's scheme. Charges from 0 to +3 were tried. A learned potential relaxed over 100 starts in a cell, in its voids and its bonds, and at each charge r²SCAN relaxed the lowest few and some others. In cell 2 r²SCAN also started from low sites found there for Ru. The guest replaces no atom, so a slow reaction with the film could end lower. A charge has values only if r²SCAN leaves no loose electron, hole or spin in the film in at least half of the cells, though the film's own bonds may take up or give a pair of electrons. A level under 0 or over the gap lies in a band. Two of the film's atoms count as bonded up to 0.33 Å over their covalent radii's sum, unless both are Si, Ge, B or P and they share two or more N, O or C neighbours. A bond is listed as broken or made only if their distance also changes by over 0.5 Å, and a metal's contacts with metals, Si or Ge aren't listed.", "stablest_charge_at_mid-gap": {"r²SCAN": "0", "r²SCAN+rVV10": "0", "PBEsol": "0", "HSE06": "0", "DD-PBE0": "+1"}, "its_mean_energy_of_solution_eV": {"from_its_crystal": {"r²SCAN": 4.47, "r²SCAN+rVV10": 4.46, "PBEsol": 5.37}, "from_the_free_atom": {"r²SCAN": -1.14, "r²SCAN+rVV10": -1.53, "PBEsol": -1.75, "HSE06": -0.83, "DD-PBE0": -0.78}}, "references'_moments_μB": {"the_free_atom": 6.0}, "mean_charge_levels_over_the_valence_edge_eV": {"r²SCAN": {"+3/+2": -1.17, "+2/+1": 0.71, "+1/0": 2.14}, "r²SCAN+rVV10": {"+3/+2": -1.14, "+2/+1": 0.69, "+1/0": 2.14}, "PBEsol": {"+3/+2": -1.03, "+2/+1": 0.77, "+1/0": 1.66}, "HSE06": {"+3/+2": -0.75, "+2/+1": 1.37, "+1/0": 2.73}, "DD-PBE0": {"+3/+2": 0.29, "+2/+1": 2.62, "+1/0": 4.17}}, "methods_agree_on": {"the_stablest_charge": false, "the_sign_from_its_crystal": true, "the_sign_from_the_free_atom": true}, "by_charge": {"0": {"mean_from_its_crystal_eV": {"r²SCAN": 4.47, "r²SCAN+rVV10": 4.46, "PBEsol": 5.37}, "mean_from_the_free_atom_eV": {"r²SCAN": -1.14, "r²SCAN+rVV10": -1.53, "PBEsol": -1.75, "HSE06": -0.83, "DD-PBE0": -0.65}, "r²SCAN_lowest_sites": {"cell 1": {"from_its_crystal_eV": 4.62, "film's_bonds_changed": {"broken": {"Si–O": 1}}, "neighbours_Å": "O 1.97, O 2.45, Si 2.52, O 2.54", "cell's_moment_μB": 4.0, "guest's_Hirshfeld_moment_μB": 3.46, "highest_filled_level": {"over_the_film's_valence_edge_eV": 1.65, "share_on_the_guest": 0.72}, "lowest_empty_level": {"over_the_film's_valence_edge_eV": 4.06, "share_on_the_guest": 0.6}, "atoms_within_3.6_Å_of_the_guest_xyz": "O -0.41 1.01 -1.64; O 0.93 -0.88 2.09; Si -0.09 -2.08 -1.41; O -1.39 1.90 0.95; Si -1.87 1.54 -2.03; O -0.74 -3.23 -0.41; O -0.77 0.85 3.19; O 2.68 -2.06 0.40; Si -2.02 1.46 2.40; Si 2.39 -1.67 1.92; O 1.44 -2.63 -1.80; Si 0.12 -0.46 3.49; O 3.04 -0.55 -1.76"}, "cell 2": {"from_its_crystal_eV": 4.32, "film's_bonds_changed": {"broken": {"Si–O": 1}}, "neighbours_Å": "O 2.00, O 2.34, Si 2.52, O 2.62", "cell's_moment_μB": 4.0, "guest's_Hirshfeld_moment_μB": 3.53, "highest_filled_level": {"over_the_film's_valence_edge_eV": 1.65, "share_on_the_guest": 0.77}, "lowest_empty_level": {"over_the_film's_valence_edge_eV": 4.1, "share_on_the_guest": 0.65}, "atoms_within_3.6_Å_of_the_guest_xyz": "O -0.53 -0.15 1.92; O 0.82 -0.32 -2.17; Si -0.87 2.33 0.43; O 0.60 -2.41 -0.84; Si 1.54 -1.79 -2.02; O -2.35 1.93 1.03; Si 0.40 -0.05 3.20; O 1.98 0.00 2.80; O 3.46 -0.38 0.65; Si 0.98 0.93 -3.29"}}}, "+1": {"mean_from_its_crystal_eV": {"r²SCAN": 4.78, "r²SCAN+rVV10": 4.74, "PBEsol": 5.89}, "mean_from_the_free_atom_eV": {"r²SCAN": -0.83, "r²SCAN+rVV10": -1.25, "PBEsol": -1.22, "HSE06": -0.66, "DD-PBE0": -0.78}, "r²SCAN_lowest_sites": {"cell 1": {"from_its_crystal_eV": 4.9, "charge_correction_in_that_eV": 0.38, "film's_bonds_changed": "none", "neighbours_Å": "O 2.21, O 2.25, O 2.60, O 2.72", "cell's_moment_μB": 5.0, "guest's_Hirshfeld_moment_μB": 4.19, "highest_filled_level": {"over_the_film's_valence_edge_eV": 0.91, "share_on_the_guest": 0.69}, "atoms_within_3.6_Å_of_the_guest_xyz": "O -1.59 1.35 0.76; O 2.19 -0.46 -0.23; O -0.02 -2.60 0.08; O -0.56 -1.59 -2.14; Si -0.71 2.39 1.77; Si 2.87 0.06 1.20; Si -2.66 1.69 -0.47; O -3.07 0.21 -1.00; O 2.46 1.61 1.44; Si 1.43 2.82 0.95; Si -0.27 -3.05 -1.48; O -0.93 -2.12 2.57; O -1.81 2.47 -1.61; O 1.54 3.07 -0.64; O 2.44 -0.95 2.39; Si -0.12 -3.15 1.62; Si 3.15 -0.44 -1.62; O -1.02 0.69 -3.36"}, "cell 2": {"from_its_crystal_eV": 4.66, "charge_correction_in_that_eV": 0.38, "film's_bonds_changed": "none", "neighbours_Å": "O 2.22, O 2.24", "cell's_moment_μB": 5.0, "guest's_Hirshfeld_moment_μB": 4.35, "highest_filled_level": {"over_the_film's_valence_edge_eV": 0.11, "share_on_the_guest": 0.74}, "atoms_within_3.6_Å_of_the_guest_xyz": "O -1.32 1.07 -1.43; O 0.96 -0.94 1.78; Si -1.76 2.32 -0.32; O 3.00 0.61 1.17; O -1.88 0.76 2.60; Si -0.12 -1.78 2.80; Si 2.40 -0.30 2.37; O 0.54 -3.36 -0.36; O -1.98 -2.75 -0.58; Si -1.85 0.36 -2.89; O -1.77 -1.26 -2.69; O -0.82 -2.86 1.82"}}}, "+2": {"mean_from_its_crystal_eV": {"r²SCAN": 6.51, "r²SCAN+rVV10": 6.46, "PBEsol": 7.31}, "mean_from_the_free_atom_eV": {"r²SCAN": 0.9, "r²SCAN+rVV10": 0.48, "PBEsol": 0.19, "HSE06": 0.85, "DD-PBE0": 0.63}, "r²SCAN_lowest_sites": {"cell 1": {"from_its_crystal_eV": 6.57, "charge_correction_in_that_eV": 1.49, "film's_bonds_changed": "none", "neighbours_Å": "O 2.14, O 2.16, O 2.24, O 2.44, O 2.51", "cell's_moment_μB": 4.0, "guest's_Hirshfeld_moment_μB": 3.46, "highest_filled_level": {"over_the_film's_valence_edge_eV": -0.99, "share_on_the_guest": 0.79}, "lowest_empty_level": {"over_the_film's_valence_edge_eV": 1.26, "share_on_the_guest": 0.64}, "atoms_within_3.6_Å_of_the_guest_xyz": "O -1.02 1.10 -1.54; O 1.42 -1.38 0.86; O 0.38 -1.70 -1.41; O -0.42 1.46 1.90; O 2.04 1.41 -0.35; Si 1.20 -2.65 -0.25; Si -2.17 2.08 -0.80; Si -2.00 1.92 1.51; Si 2.75 -0.80 1.73; Si -0.31 1.28 -3.10; Si 2.84 1.43 1.11; O -0.15 -0.26 -3.55; O 1.14 1.93 -2.77; Si -0.03 -1.81 -3.09"}, "cell 2": {"from_its_crystal_eV": 6.45, "charge_correction_in_that_eV": 1.52, "film's_bonds_changed": "none", "neighbours_Å": "O 2.15, O 2.17, O 2.19, O 2.20", "cell's_moment_μB": 4.0, "guest's_Hirshfeld_moment_μB": 3.49, "lowest_empty_level": {"over_the_film's_valence_edge_eV": 1.13, "share_on_the_guest": 0.66}, "atoms_within_3.6_Å_of_the_guest_xyz": "O -1.51 1.05 -1.11; O 1.44 -1.10 -1.20; O -1.58 0.67 1.37; O 1.55 -0.88 1.29; Si 2.58 -1.35 0.03; Si -2.51 1.49 0.20; Si 0.64 -1.26 2.71; Si -1.66 -0.63 2.49; Si 0.89 -1.93 -2.60; O -0.50 -2.60 -2.09; O -2.64 -1.63 1.67"}}}, "+3": {"mean_from_its_crystal_eV": {"r²SCAN": 10.12, "r²SCAN+rVV10": 10.02, "PBEsol": 10.52}, "mean_from_the_free_atom_eV": {"r²SCAN": 4.51, "r²SCAN+rVV10": 4.03, "PBEsol": 3.4, "HSE06": 4.49, "DD-PBE0": 4.37}, "r²SCAN_lowest_sites": {"cell 1": {"from_its_crystal_eV": 10.15, "charge_correction_in_that_eV": 3.33, "film's_bonds_changed": "none", "neighbours_Å": "O 2.05, O 2.20, O 2.20, O 2.27, O 2.27, O 2.48", "cell's_moment_μB": 3.0, "guest's_Hirshfeld_moment_μB": 2.6, "lowest_empty_level": {"over_the_film's_valence_edge_eV": -1.06, "share_on_the_guest": 0.7}, "atoms_within_3.6_Å_of_the_guest_xyz": "O -0.02 -1.40 -1.50; O -0.71 1.60 1.33; O 0.25 -2.04 0.79; O -2.24 0.35 -0.10; O -0.26 0.94 -2.05; O 2.45 -0.03 0.34; Si -2.08 2.00 0.38; Si 0.20 -2.85 -0.72; Si -0.14 -0.50 -2.96; O -1.45 2.83 -0.86; Si -0.58 2.61 -2.21; O 2.67 -0.64 -2.16; O -2.89 -2.11 0.02"}, "cell 2": {"from_its_crystal_eV": 10.1, "charge_correction_in_that_eV": 3.34, "film's_bonds_changed": "none", "neighbours_Å": "O 2.09, O 2.09, O 2.13, O 2.15, O 2.20", "cell's_moment_μB": 3.0, "guest's_Hirshfeld_moment_μB": 2.57, "lowest_empty_level": {"over_the_film's_valence_edge_eV": -1.34, "share_on_the_guest": 0.69}, "atoms_within_3.6_Å_of_the_guest_xyz": "O 1.20 -0.92 1.44; O 1.18 0.40 -1.68; O -1.07 -1.54 -1.00; O 0.33 1.35 1.64; O -1.23 0.81 -1.63; Si 0.08 1.50 -2.42; Si 1.13 0.24 2.66; O 1.06 -2.70 -0.25; Si -2.03 -0.65 -2.05; Si -0.50 -3.07 -0.50; Si 2.02 -2.43 1.05; Si 0.52 3.07 1.45; Si 2.24 -0.63 -2.63"}}}}, "doubts": ["Some of these results are doubtful; see the notes after them."], "notes_on_the_results": {"doubts": ["No lower charge than the stablest was tried."]}, "run_times": ["the guest's starting places, by geometry alone, 2 runs: 16 s each on 4 vCPUs (Intel Xeon).", "relaxations with a learned potential, and not DFT, 16 runs (111 atoms): 3 to 27 s each on one shared H100.", "relaxations at each charge, in r²SCAN at the searches' cutoff, in our DFT code, 2 runs (111 atoms): 239 to 251 s each on one H100.", "single points in r²SCAN, then r²SCAN+rVV10, then PBEsol, with the search for lower states, in our DFT code, 10 runs (110 to 111 atoms): 52 to 203 s each on 8 vCPUs (AMD EPYC, AMD EPYC 9755).", "single points in HSE06, then DD-PBE0, with the search for lower states, in our DFT code, 2 runs (110 atoms): 16 to 18 s each on one H200.", "relaxations of the film with the guest taken out, in r²SCAN at the searches' cutoff, in our DFT code, 2 runs (110 atoms): 190 to 287 s each on 4 vCPUs (AMD EPYC 9755).", "single points in HSE06, then DD-PBE0, with the search for lower states, in our DFT code, 7 runs (111 atoms): 25 to 44 s each on one H100.", "single points in HSE06, then DD-PBE0, with the search for lower states, in our DFT code (111 atoms): 1,030 s on 16 vCPUs (Intel Xeon 6975P-C).", "relaxations at each charge, in r²SCAN at the searches' cutoff, in our DFT code, 4 runs (111 atoms): 286 to 433 s each on 4 vCPUs (AMD EPYC 9755).", "the free atom in r²SCAN, in our DFT code (1 atoms): 24 s on 8 vCPUs (AMD EPYC).", "the free atom in r²SCAN+rVV10, in our DFT code (1 atoms): 32 s on 8 vCPUs (AMD EPYC).", "the free atom in PBEsol, in our DFT code (1 atoms): 15 s on 8 vCPUs (AMD EPYC).", "the free atom in HSE06, in our DFT code (1 atoms): 23 s on 8 vCPUs (AMD EPYC).", "the free atom in DD-PBE0, in our DFT code (1 atoms): 47 s on 8 vCPUs (AMD EPYC).", "the guest's own crystal, relaxed in r²SCAN, in our DFT code (1 atoms): 11 s on 8 vCPUs (AMD EPYC).", "the guest's own crystal, relaxed in r²SCAN+rVV10, in our DFT code (1 atoms): 14 s on 8 vCPUs (AMD EPYC).", "the guest's own crystal, relaxed in PBEsol, in our DFT code (1 atoms): 8 s on 8 vCPUs (AMD EPYC)."]}